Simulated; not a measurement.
{"series": "Mg on Si's site in different crystals, at a charge of 0, as a scatterer of heat", "what_changes": "the host, in order of its own conductivity", "about": "These values are gathered from the members' own records, and the series may have further members that aren't given here. A pair of members is compared in the methods that have both. The methods disagree on it if two put it in opposite orders, each by more than any stated margin, and it's otherwise too close to tell if one is within that margin. Signs are counted likewise. A percentage is null where the mean size is within the margin. Agreement between methods doesn't show that they're right.", "quantities": [{"quantity": "the thermal resistivity that 1e20 defects per cm³ add at 300 K, in m K/kW", "methods_and_checks": ["Each value is from VASP's force constants in that method, our T-matrix for one defect, and phono3py's Boltzmann equation, with our own sum over the three lowest branches. HSE06 and PBEsol take part of their force constants from r²SCAN, so the three aren't independent. Scattering by free carriers is left out, and for dopants that give them the measured added resistivity is typically four times r²SCAN's. For other impurities r²SCAN's is typically off by a factor of 1.6, either way. Both missed our pass mark of 1.5. Defects nearly always lower the conductivity, so the tally of signs says little here."], "members": [{"member": "ordered SiGe", "note": "It's rough in every method, for a reason that its own record gives.", "r²SCAN": 15.1, "HSE06": 14.7, "PBEsol": 17.2}, {"member": "β-Si3N4", "note": "It's rough in r²SCAN and HSE06, for a reason that its own record gives. Our conductivity of pure β-Si3N4 is 1.5 to 2 times the measured one.", "r²SCAN": 7.66, "HSE06": 8.41}], "agreement": {"all methods": {"on_each_member's_sign": {"agree": 2, "disagree": 0}, "on_each_pair's_order": {"agree": 1, "disagree": 0}}, "HSE06 against r²SCAN": {"on_each_member's_sign": {"agree": 2, "disagree": 0}, "on_each_pair's_order": {"agree": 1, "disagree": 0}, "mean_difference": 0.175, "mean_absolute_difference_as_percent_of_the_mean_size": 5.1, "mean_absolute_difference_in_changes_between_members_as_percent_of_their_mean_size": 15.5}}}, {"quantity": "the fall in the conductivity, as a mean over directions, at 300 K with 1e20 defects per cm³, in per cent", "methods_and_checks": ["Each value is from VASP's force constants in that method, our T-matrix for one defect, and phono3py's Boltzmann equation, with our own sum over the three lowest branches. HSE06 and PBEsol take part of their force constants from r²SCAN, so the three aren't independent. Scattering by free carriers is left out, and for dopants that give them the measured added resistivity is typically four times r²SCAN's. For other impurities r²SCAN's is typically off by a factor of 1.6, either way. Both missed our pass mark of 1.5. Defects nearly always lower the conductivity, so the tally of signs says little here."], "members": [{"member": "ordered SiGe", "note": "It's rough in every method, for a reason that its own record gives.", "r²SCAN": 65.9, "HSE06": 66.3, "PBEsol": 64.9}, {"member": "β-Si3N4", "note": "It's rough in r²SCAN and HSE06, for a reason that its own record gives. Our conductivity of pure β-Si3N4 is 1.5 to 2 times the measured one.", "r²SCAN": 61.4, "HSE06": 63.6}], "agreement": {"margin": 1.0, "all methods": {"on_each_member's_sign": {"agree": 2, "disagree": 0}, "on_each_pair's_order": {"agree": 1, "disagree": 0}}, "HSE06 against r²SCAN": {"on_each_member's_sign": {"agree": 2, "disagree": 0}, "on_each_pair's_order": {"agree": 1, "disagree": 0}, "mean_difference": 1.3, "mean_absolute_difference_as_percent_of_the_mean_size": 2.0, "mean_absolute_difference_in_changes_between_members_as_percent_of_their_mean_size": 40.0}}}, {"quantity": "the guest's mean stiffness against being moved alone, as a change in per cent from that of the atom that it replaces", "methods_and_checks": ["Each value is from VASP's force constants in that method, our T-matrix for one defect, and phono3py's Boltzmann equation, with our own sum over the three lowest branches. HSE06 and PBEsol take part of their force constants from r²SCAN, so the three aren't independent. Scattering by free carriers is left out, and for dopants that give them the measured added resistivity is typically four times r²SCAN's. For other impurities r²SCAN's is typically off by a factor of 1.6, either way. Both missed our pass mark of 1.5."], "members": [{"member": "ordered SiGe", "note": "It's rough in every method, for a reason that its own record gives.", "r²SCAN": -51.0, "HSE06": -54.0, "PBEsol": -49.0}, {"member": "β-Si3N4", "note": "It's rough in r²SCAN and HSE06, for a reason that its own record gives. Our conductivity of pure β-Si3N4 is 1.5 to 2 times the measured one.", "r²SCAN": -53.0, "HSE06": -52.0}], "agreement": {"margin": 2.0, "all methods": {"on_each_member's_sign": {"agree": 2, "disagree": 0}, "on_each_pair's_order": {"agree": 0, "disagree": 0, "too_close_to_tell": 1}}, "HSE06 against r²SCAN": {"on_each_member's_sign": {"agree": 2, "disagree": 0}, "on_each_pair's_order": {"agree": 0, "disagree": 0, "too_close_to_tell": 1}, "mean_difference": -1.0, "mean_absolute_difference_as_percent_of_the_mean_size": 3.8, "mean_absolute_difference_in_changes_between_members_as_percent_of_their_mean_size": null}}}]}